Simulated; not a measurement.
{"series": "Al in place of the oxide's cation at the interface, for orthorhombic Hf₀.₅Zr₀.₅O₂ between electrodes, by the electrode", "what_changes": "the electrode", "about": "These values are gathered from the members' own records, and the series may have further members that aren't given here. A pair of members is compared in the methods that have both. The methods disagree on it if two put it in opposite orders, each by more than any stated margin, and it's otherwise too close to tell if one is within that margin. Signs are counted likewise. A percentage is null where the mean size is within the margin. Agreement between methods doesn't show that they're right.", "quantities": [{"quantity": "the formation energy at the electrode's Fermi level, with atoms from their elements, in eV", "methods_and_checks": ["Plane-wave PAW DFT, with waves that fade out about a cutoff of 510 eV and end at 561, a shifted 2×2×1 k-mesh and 0.2 eV of Gaussian smearing, extrapolated to none. The meta-GGA r²SCAN relaxed all the atoms, and so did the screened hybrid HSE06 for a defect that was put over 3.5 Å into the oxide. The other values, with the meta-GGA LAK's and the GGA PBEsol's, are single points on r²SCAN's structures. Each functional's last run had a search for lower electronic states, and a free spin unless a note says otherwise. A hybrid gives the oxide the widest gap of these, and is the least suited to the metal. Against 10 measured barriers for electrons, in stacks with stoichiometric interfaces, HSE06 was 1.34 eV off on average (42% of their size), mostly too low. That failed our check, as it did no better between like cases than predicting no change. Against 8 measured barriers for electrons, in stacks with oxidised interfaces, HSE06 was 0.80 eV off on average (25% of their size), mostly too low. That failed our check, as it did no better between like cases than predicting no change. A defect's shift of the barrier had the measured sign in 9 of 9 cases in HSE06, as a median over sites, though 7 of those medians were under 0.1 eV. No formation energy or size of a shift was checked. The members also differ in their sites' own bonding. Each stack has its own density, of 6 to 11 × 10¹³ defects per cm², and no energy is corrected to a lone defect."], "members": [{"member": "TiN(111) with 5.6 more O per nm², 3.1 Å from the electrode's outer plane at interface 1, in the orthorhombic Hf₀.₅Zr₀.₅O₂, where Hf163 had seven O", "note": "In LAK, r²SCAN and PBEsol the oxide's inner atoms hold a little charge at the Fermi level, in the tails of the electrode's states or in states of their own. The clean oxide has filled states of its own in its gap, 1.1 eV under the Fermi level in r²SCAN. With a free spin HSE06 makes a false magnet of this electrode (0.19 μB on its average atom), so its values here have no spin. The oxide's first layer at interface 1 is polarised the other way, which makes a head-to-head wall about 5 Å in, with an extra O atom. The Zr atoms at the head-to-head wall can trap electrons, which then count in the charge state of a defect beside them.", "HSE06": 0.86, "LAK": 0.69, "r²SCAN": 0.89, "PBEsol": 1.06}, {"member": "TiN(111) with 5.6 more O per nm², 3.1 Å from the electrode's outer plane at interface 2, in the orthorhombic Hf₀.₅Zr₀.₅O₂, where Zr342 had six O", "note": "In LAK, r²SCAN and PBEsol the oxide's inner atoms hold a little charge at the Fermi level, in the tails of the electrode's states or in states of their own. The clean oxide has filled states of its own in its gap, 1.1 eV under the Fermi level in r²SCAN. With a free spin HSE06 makes a false magnet of this electrode (0.19 μB on its average atom), so its values here have no spin. The oxide's first layer at interface 1 is polarised the other way, which makes a head-to-head wall about 5 Å in, with an extra O atom. The Zr atoms at the head-to-head wall can trap electrons, which then count in the charge state of a defect beside them.", "HSE06": 0.64, "LAK": 0.53, "r²SCAN": 0.69, "PBEsol": 0.89}, {"member": "TiN(111), 2.8 Å from the electrode's outer plane at interface 1, where Zr160 had six O", "note": "In HSE06, LAK, r²SCAN and PBEsol the oxide's inner atoms hold a little charge at the Fermi level, in the tails of the electrode's states or in states of their own. With a free spin HSE06 makes a false magnet of this electrode (0.10 μB on its average atom), so its values here have no spin. In LAK and r²SCAN the spins of far atoms differ from the clean stack's, which adds noise to that energy.", "HSE06": 0.8, "LAK": 1.02, "r²SCAN": 1.01, "PBEsol": 0.99}, {"member": "W(001) with 6.0 more O per nm², 3.1 Å from the electrode's outer plane at interface 1, in the orthorhombic Hf₀.₅Zr₀.₅O₂, where Zr93 had seven O", "note": "In LAK the spins of far atoms differ from the clean stack's, which adds noise to that energy. ", "HSE06": 1.76, "LAK": 1.49, "r²SCAN": 1.68, "PBEsol": 1.77}, {"member": "W(001), 3.1 Å from the electrode's outer plane at interface 1, in the orthorhombic Hf₀.₅Zr₀.₅O₂, where Hf92 had six O", "note": "The barrier's shift is this form's, and not the defect's in general. In r²SCAN another form is 0.02 eV higher, and at this cell's density shifts it by +0.11 eV instead of −0.02. In PBEsol the oxide's inner atoms hold a little charge at the Fermi level, in the tails of the electrode's states or in states of their own. In LAK the spins of far atoms differ from the clean stack's, which adds noise to that energy. At interface 2 the electrode has drawn O outwards, so that the oxide's outer layers there are rebuilt and have O vacancies of their own.", "HSE06": 2.07, "LAK": 2.08, "r²SCAN": 2.07, "PBEsol": 2.11}], "agreement": {"margin": 0.05, "all methods": {"on_each_member's_sign": {"agree": 5, "disagree": 0}, "on_each_pair's_order": {"agree": 9, "disagree": 1}}, "LAK against HSE06": {"on_each_member's_sign": {"agree": 5, "disagree": 0}, "on_each_pair's_order": {"agree": 9, "disagree": 1}, "mean_difference": -0.064, "mean_absolute_difference_as_percent_of_the_mean_size": 12.7, "mean_absolute_difference_in_changes_between_members_as_percent_of_their_mean_size": 30.4}, "r²SCAN against HSE06": {"on_each_member's_sign": {"agree": 5, "disagree": 0}, "on_each_pair's_order": {"agree": 9, "disagree": 1}, "mean_difference": 0.042, "mean_absolute_difference_as_percent_of_the_mean_size": 6.0, "mean_absolute_difference_in_changes_between_members_as_percent_of_their_mean_size": 16.5}, "PBEsol against HSE06": {"on_each_member's_sign": {"agree": 5, "disagree": 0}, "on_each_pair's_order": {"agree": 10, "disagree": 0}, "mean_difference": 0.138, "mean_absolute_difference_as_percent_of_the_mean_size": 11.3, "mean_absolute_difference_in_changes_between_members_as_percent_of_their_mean_size": 16.8}}}, {"quantity": "the shift of the electron barrier at the nearer interface, scaled in proportion to 10¹⁴ defects per cm², in eV", "methods_and_checks": ["Plane-wave PAW DFT, with waves that fade out about a cutoff of 510 eV and end at 561, a shifted 2×2×1 k-mesh and 0.2 eV of Gaussian smearing, extrapolated to none. The meta-GGA r²SCAN relaxed all the atoms, and so did the screened hybrid HSE06 for a defect that was put over 3.5 Å into the oxide. The other values, with the meta-GGA LAK's and the GGA PBEsol's, are single points on r²SCAN's structures. Each functional's last run had a search for lower electronic states, and a free spin unless a note says otherwise. A hybrid gives the oxide the widest gap of these, and is the least suited to the metal. Against 10 measured barriers for electrons, in stacks with stoichiometric interfaces, HSE06 was 1.34 eV off on average (42% of their size), mostly too low. That failed our check, as it did no better between like cases than predicting no change. Against 8 measured barriers for electrons, in stacks with oxidised interfaces, HSE06 was 0.80 eV off on average (25% of their size), mostly too low. That failed our check, as it did no better between like cases than predicting no change. A defect's shift of the barrier had the measured sign in 9 of 9 cases in HSE06, as a median over sites, though 7 of those medians were under 0.1 eV. No formation energy or size of a shift was checked. The members also differ in their sites' own bonding. Each stack has its own density, of 6 to 11 × 10¹³ defects per cm², and no energy is corrected to a lone defect."], "members": [{"member": "TiN(111) with 5.6 more O per nm², 3.1 Å from the electrode's outer plane at interface 1, in the orthorhombic Hf₀.₅Zr₀.₅O₂, where Hf163 had seven O", "note": "In LAK, r²SCAN and PBEsol the oxide's inner atoms hold a little charge at the Fermi level, in the tails of the electrode's states or in states of their own. The clean oxide has filled states of its own in its gap, 1.1 eV under the Fermi level in r²SCAN. With a free spin HSE06 makes a false magnet of this electrode (0.19 μB on its average atom), so its values here have no spin. The oxide's first layer at interface 1 is polarised the other way, which makes a head-to-head wall about 5 Å in, with an extra O atom. The Zr atoms at the head-to-head wall can trap electrons, which then count in the charge state of a defect beside them.", "HSE06": 0.29, "LAK": 0.22, "r²SCAN": 0.22, "PBEsol": 0.18}, {"member": "TiN(111) with 5.6 more O per nm², 3.1 Å from the electrode's outer plane at interface 2, in the orthorhombic Hf₀.₅Zr₀.₅O₂, where Zr342 had six O", "note": "In LAK, r²SCAN and PBEsol the oxide's inner atoms hold a little charge at the Fermi level, in the tails of the electrode's states or in states of their own. The clean oxide has filled states of its own in its gap, 1.1 eV under the Fermi level in r²SCAN. With a free spin HSE06 makes a false magnet of this electrode (0.19 μB on its average atom), so its values here have no spin. The oxide's first layer at interface 1 is polarised the other way, which makes a head-to-head wall about 5 Å in, with an extra O atom. The Zr atoms at the head-to-head wall can trap electrons, which then count in the charge state of a defect beside them.", "HSE06": 0.21, "LAK": 0.18, "r²SCAN": 0.18, "PBEsol": 0.14}, {"member": "TiN(111), 2.8 Å from the electrode's outer plane at interface 1, where Zr160 had six O", "note": "In HSE06, LAK, r²SCAN and PBEsol the oxide's inner atoms hold a little charge at the Fermi level, in the tails of the electrode's states or in states of their own. With a free spin HSE06 makes a false magnet of this electrode (0.10 μB on its average atom), so its values here have no spin. In LAK and r²SCAN the spins of far atoms differ from the clean stack's, which adds noise to that energy.", "HSE06": 0.18, "LAK": 0.14, "r²SCAN": 0.13, "PBEsol": 0.1}, {"member": "W(001) with 6.0 more O per nm², 3.1 Å from the electrode's outer plane at interface 1, in the orthorhombic Hf₀.₅Zr₀.₅O₂, where Zr93 had seven O", "note": "In LAK the spins of far atoms differ from the clean stack's, which adds noise to that energy. ", "HSE06": -0.07, "LAK": -0.08, "r²SCAN": -0.07, "PBEsol": -0.08}, {"member": "W(001), 3.1 Å from the electrode's outer plane at interface 1, in the orthorhombic Hf₀.₅Zr₀.₅O₂, where Hf92 had six O", "note": "The barrier's shift is this form's, and not the defect's in general. In r²SCAN another form is 0.02 eV higher, and at this cell's density shifts it by +0.11 eV instead of −0.02. In PBEsol the oxide's inner atoms hold a little charge at the Fermi level, in the tails of the electrode's states or in states of their own. In LAK the spins of far atoms differ from the clean stack's, which adds noise to that energy. At interface 2 the electrode has drawn O outwards, so that the oxide's outer layers there are rebuilt and have O vacancies of their own.", "HSE06": -0.03, "LAK": -0.05, "r²SCAN": -0.03, "PBEsol": -0.03}], "agreement": {"margin": 0.02, "all methods": {"on_each_member's_sign": {"agree": 5, "disagree": 0}, "on_each_pair's_order": {"agree": 10, "disagree": 0}}, "LAK against HSE06": {"on_each_member's_sign": {"agree": 5, "disagree": 0}, "on_each_pair's_order": {"agree": 10, "disagree": 0}, "mean_difference": -0.034, "mean_absolute_difference_as_percent_of_the_mean_size": 21.8, "mean_absolute_difference_in_changes_between_members_as_percent_of_their_mean_size": 14.6}, "r²SCAN against HSE06": {"on_each_member's_sign": {"agree": 5, "disagree": 0}, "on_each_pair's_order": {"agree": 10, "disagree": 0}, "mean_difference": -0.03, "mean_absolute_difference_as_percent_of_the_mean_size": 19.2, "mean_absolute_difference_in_changes_between_members_as_percent_of_their_mean_size": 19.8}, "PBEsol against HSE06": {"on_each_member's_sign": {"agree": 5, "disagree": 0}, "on_each_pair's_order": {"agree": 10, "disagree": 0}, "mean_difference": -0.054, "mean_absolute_difference_as_percent_of_the_mean_size": 34.6, "mean_absolute_difference_in_changes_between_members_as_percent_of_their_mean_size": 30.2}}}]}